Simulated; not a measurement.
{"formula": "GaN", "space_group": "P6_3mc", "property": "the electronic and static permittivities, Born charges and optical vibrations at Γ", "method": {"name": "the dielectric response, starting from the crystal as relaxed in r²SCAN+D3", "program": "our DFT code", "run_in": "r²SCAN+D3", "as_run": ["Our DFT code calculated the response to a field and the vibrations at Γ by perturbation theory in r²SCAN+D3, for the relaxed crystal. The k-mesh may be coarse for the vibrations. It wasn't refined further, since a small error in their forces would change the static permittivity by under 4%."], "by_quantity": ["birefringence: r²SCAN+D3, of the electrons alone, at long wavelengths; in size", "refractive index: r²SCAN+D3, of the electrons alone, at long wavelengths"], "in_general": "Perturbation theory gives the electronic permittivity and, except in most magnets, the Born charges. Where it can't take the ground state's functional, another stands in. Harmonic vibrations give the ions' part. Against measurements, r²SCAN's electronic permittivity was typically 5% off (HSE06's 2%), at worst 31% high or 66% low, and the top frequency 3%. Across 120 crystals, r²SCAN's static permittivity was typically 4% off below 20, and 21% above. Our DFT code gives the electrons' response and force constants. A repeat uses VASP. Our own scripts take slopes where runs give only forces or Berry phases, impose symmetry and sum rules, find the modes, and apply Gonze and Lee's formulas."}, "caution": "Some of these results are doubtful; see the notes after them.", "values": {"electronic_permittivity": 5.39, "static_permittivity": 9.8, "refractive_index": 2.321, "birefringence": 0.034, "lowest_optical_vibration_at_Γ_in_cm⁻¹": 142, "highest_vibration_at_Γ_without_the_longitudinal_shift_in_cm⁻¹": 704, "highest_vibration_at_Γ_with_the_longitudinal_shift_in_cm⁻¹": 746}, "structure": {"cell": {"a": 3.174, "c": 5.168}, "sites": [["Ga", "2b", "1/3", "2/3", 0], ["N", "2b", "1/3", "2/3", 0.3768]], "relaxed_in": "r²SCAN+D3", "starting_structure": "a calculated one from the Materials Project"}, "notes_on_the_results": {"notes": ["Our DFT code calculated the response to a field and the vibrations at Γ by perturbation theory in r²SCAN+D3, for the relaxed crystal. The k-mesh may be coarse for the vibrations. It wasn't refined further, since a small error in their forces would change the static permittivity by under 4%.", "Electronic permittivity ε∞, with the ions held: 5.33 in the plane of a and b and 5.49 along c, with a mean of 5.39. Well below the gap and above the vibrations, the mean gives a refractive index of 2.321, and the birefringence is 0.034, with the higher index for a field along c.", "Born charges in e, as means over directions: Ga +2.67, N −2.67. For a shift and a field along c they are +2.76 and −2.76.", "Static permittivity, with the ions free and the cell held: 9.44 in the plane of a and b and 10.4 along c, with a mean of 9.77. Of the 4.38 that the ions add to the mean, 2.74 comes from the vibration at 561 cm⁻¹ (kinetic energy 83% N and 17% Ga) and 1.64 from that at 538 cm⁻¹ (83% N and 17% Ga). The polar vibrations' mean frequency, weighted by what each adds and taken over inverse squares, is 552 cm⁻¹.", "Optical vibrations at Γ, without the longitudinal shift, in cm⁻¹: 142 (×2), 338, 538*, 561* (×2), 572 (×2), 704. Those marked * are infrared-active. The lowest one's kinetic energy is 88% Ga and 12% N, and the highest one's 100% N. With the field that a long polar wave brings, the highest frequency in any direction is 746 cm⁻¹, and that vibration's kinetic energy is 83% N and 17% Ga."]}, "run_times": {"this_calculation": ["Our DFT code, r²SCAN+D3 DFPT Γ-point phonons, permittivity and Born charges with their ground state (4 atoms, 486 k-points, 600-point k-mesh for the field's response in a reduced basis): 70 s on 4 vCPUs (Intel Xeon)."]}}